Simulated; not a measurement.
{"formula": "Sc3Ni2Si3", "space_group": "Cmcm", "property": "vacancy", "of": {"defect": "Si vacancy", "site": ["Si", "8f", 0, 0.1175, 0.0389], "charge": 0}, "method": {"name": "r²SCAN supercell, relaxed in a fixed cell", "program": "dft", "known_error": "In 25 pure metals the vacancy's energy was 0.3 eV from the measured one on average and up to 1.1 eV off; no alloy or metallic compound was checked, and of magnetic compounds only two oxides, whose O vacancies were 0.3 and 0.9 eV too high."}, "notes": ["It is in a supercell of 80 atoms that repeats every 9.6 Å.", "In the compound the chemical potential of Si is at most its element's, and wherever it is lower, the vacancy costs less by as much.", "An element's sites are numbered in the order in which the structure lists them."], "values": {"formation_energy_with_its_atom_put_in_its_element_eV": 2.92, "the_same_with_no_atom_moved_eV": 3.08, "element_as": "Si (space group Fd-3m)", "change_of_net_moment_muB": 0.0}, "structure": {"cell": {"a": 3.967, "b": 9.63, "c": 13.076}, "sites": [["Sc", "4c", 0, 0.1379, 0.25], ["Sc", "8f", 0, 0.4159, 0.111], ["Ni", "8f", 0, 0.2926, 0.5963], ["Si", "4c", 0, 0.8387, 0.25], ["Si", "8f", 0, 0.1175, 0.0389]], "relaxed_in": "r²SCAN", "starting_structure": "a measured one from the Crystallography Open Database"}, "ground_state": {"method": "r²SCAN", "program": "dft", "energy_above_hull_meV_per_atom": 0, "magnetic_order": "none"}, "notes_on_the_results": {"notes": ["Of the sites that DFT relaxed, the cheapest is Si2.", "Relaxing moves the nearest atoms: 3 Ni by up to 0.13 Å outwards; 1 Si by 0.04 Å outwards.", "A learned potential (PET-OMat) gave DFT its first guesses, and found no other low minimum by pushing the atoms around this vacancy. Also relaxed: Si1, 0.52 eV higher (its largest move is Sc's 0.22 Å). That comparison is only on the relaxation's coarser k-points."]}, "run_times": {"this_property": ["The learned potential PET-OMat, relaxations of a supercell with a vacancy (79 atoms, 2 defect positions): 40 s on 16 vCPUs (Intel Xeon).", "r²SCAN relaxation in a fixed cell, 3 runs (18 k-points): from 50 s to 85 s (both of those: 79 atoms, 5 steps) on 16 vCPUs (AMD EPYC), summing to 3.3 min.", "r²SCAN single point, 8 runs: from 17 s (16 atoms, 720 k-points) to 3.3 min (79 atoms, 144 k-points) on 16 vCPUs (AMD EPYC), summing to 14 min.", "r²SCAN single point (16 atoms, 90 k-points): 19 s on 4 vCPUs (AMD EPYC).", "Together these used 5.0 vCPU-hours.", "Its runs, timed or not, include those on the perfect crystal, but not any shared ones behind its element's energy."]}}